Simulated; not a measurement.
{"formula": "Pd4Sn3", "space_group": "I4/mmm", "property": "Mössbauer parameters", "of": {"nucleus": "119Sn"}, "method": {"name": "r²SCAN", "program": "dft", "known_error": "In our tests its isomer shifts missed 27 measured ones by 0.12 mm/s on average, and its splittings were typically a quarter off, and too large for tin(II)."}, "notes": ["The parameters are for atoms at rest. Velocities are for the γ ray of 23.87 keV. The splitting has the sign of eQVzz, for the excited level's tabulated quadrupole moment Q of −132 mb (Stone, IAEA, INDC(NDS)-0833, 2021). A site's number counts its element's sites in the structure's order.", "The isomer shift is against CaSnO₃ or SnO₂, from the density at the nucleus by a straight line that is fitted to the measured shifts of 27 sites. How well it ranks similar crystals hasn't been tested.", "Spin–orbit coupling is left out, which can move the gradients at and beside Sn. In our tests it moved some heavy elements' by next to nothing, and Bi's in Bi₂Se₃ by over half."], "values": {"sites": {"Sn1": {"isomer_shift_mm_per_s": 2.04, "quadrupole_splitting_mm_per_s": -0.33, "Vzz_1e21_V_per_m2": 3.93, "asymmetry": 0, "Vzz_axis": "along c (towards a neighbouring Sn)"}, "Sn2": {"isomer_shift_mm_per_s": 1.92, "quadrupole_splitting_mm_per_s": 0.12, "Vzz_1e21_V_per_m2": -1.42, "asymmetry": 0, "Vzz_axis": "along c (towards a neighbouring Pd)"}}, "mean_isomer_shift_mm_per_s": 1.96}, "structure": {"cell": {"a": 3.485, "c": 20.645}, "sites": [["Pd", "4e", 0, 0, 0.2891], ["Pd", "4e", 0, 0, 0.4304], ["Sn", "2a", 0, 0, 0], ["Sn", "4e", 0, 0, 0.1537]], "relaxed_in": "r²SCAN", "starting_structure": "a calculated one from the Alexandria database"}, "ground_state": {"method": "r²SCAN", "program": "dft", "energy_above_hull_meV_per_atom": 124, "magnetic_order": "none"}, "notes_on_the_results": {"notes": ["At Sn2, a coarser mesh of k-points changes the quadrupole splitting by 0.01 mm/s.", "By Löwdin's projections, Sn1's valence shell holds 1.45 s and 2.56 p electrons, of which the p orbital along the axis of Vzz holds 0.82 electrons, and the two across it 0.87 each on average; Sn2's valence shell holds 1.43 s and 2.60 p electrons, of which the p orbital along the axis of Vzz holds 0.89 electrons, and the two across it 0.86 each on average. These counts move charge from anions to cations, so they compare only between sites with like neighbours, and to about 0.03 electron. In our tests an imbalance of under 0.2 electron followed the gradient poorly. In a few test crystals an s electron was worth about +3.6 mm/s of shift, and a p electron −0.4."]}, "run_times": {"this_property": ["r²SCAN single point with electric field gradients (7 atoms, 3,125 k-points): 17 s on 16 vCPUs (Intel Xeon).", "r²SCAN single point with electric field gradients (7 atoms, 1,600 k-points): 39 s on 4 vCPUs (Intel Xeon).", "r²SCAN single point (7 atoms, 675 k-points): 24 s on 4 vCPUs (Intel Xeon).", "Together these used 8.7 vCPU-minutes."]}}